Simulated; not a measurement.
{"subject": "A step of wet etching: the Ge–H bond of Ge(GeH₃)₃–H, attacked in water by HF, with 3 further water molecules", "context": "The cluster is a free molecule that stands for one site of germanium, with no lattice to hold it. The etchant is met in dilute HF. Clusters and etchants are crossed systematically, so this needn't be a workable etch, and one step's rate isn't a film's etch rate.", "cluster_smiles": "[GeH3][Ge:1]([GeH3])([GeH3])[H:2]", "etchant_smiles": "[FH:3]", "numbered_atoms": "1 is the centre, 2 leaves it, and 3 or an atom like it attacks. Protons on N, O, S and halogens are free to move, so the names are of the starting forms.", "total_charge": 0, "method": {"search": "A learned potential (OrbMol-v2), with a correction for the solvent that we fitted to DFT, searched at random for the complexes, intermediates and saddles, with protons passing directly or by way of the other molecules. It kept only paths on which the named etchant breaks the named bond, though a water may bind the centre too, and which leave the cluster's other bonds whole. So an attack by another of the molecules, on another bond or on a capping group may be faster. Most of that search ran on a quicker network that we taught to copy the potential, which then refined the lowest. All structures are closed shells, so no path by way of radicals, or of the solid's own electrons and holes, was searched.", "structures_and_vibrations": "B3LYP-D4 in PySCF, in a C-PCM continuum of water with SMD's radii (but at least 2 Å for metals), then converged the lowest candidates, followed each saddle downhill to both its ends by relaxations in short steps, and gave the vibrations, by differences of its forces. Its basis is def2-SVP on H to F, and def2-TZVP on heavier atoms without the main groups' f functions, with diffuse functions on N, chalcogens and halogens. Every structure, vibration and energy here is from DFT or beyond. ", "energies": "Final energies are single points by PySCF, in the def2-TZVPD basis with density fitting, in SMD's continuum of water at 25 °C, with SMD18's radii for Br and I and at least 2 Å for each metal. Elements past Kr have def2's scalar-relativistic core potentials, and there is no other relativity, no spin–orbit coupling and no counterpoise correction. The second continuum is C-PCM, with 1.2 times the van der Waals radii (1.32 Å for H, and at least 2.4 Å for metals) and no surface tensions. The values in a vacuum are on the same structures. There most ions with two or more negative charges don't bind their last electrons, which only the basis holds in. CCSD(T) is a composite estimate of its basis limit in a vacuum, with ωB97M-V's solvation energy added: Hartree–Fock in quadruple zeta, MP2's correlation extrapolated from triple and quadruple zeta (both by PySCF), and Psi4's DLPNO-CCSD(T) less its local MP2 in triple zeta, with its normal cut-offs, but for a tight one on pairs and looser ones on triples. The bases are jun-cc-pV(n+d)Z for H, B to F and Al to Cl, cc-pwCVnZ for the d block, and aug-cc-pwCVnZ less its highest diffuse shell for the heavier p block, with core potentials from Cu on. The d block's outer cores and the heavier p block's d shells are correlated, and other cores are frozen. On 14 small reactions of ours, the local approximation was 0.014 eV (0.6% of their mean size) from canonical CCSD(T) on average, and at most 0.04 eV (3%), and bound every complex a little too weakly.", "charges_and_bond_orders": "Charges, Wiberg's bond orders (both in intrinsic atomic orbitals) and frontier levels are ωB97M-V's in SMD. Atoms are numbered by their lines in that point's own structure, and angles are in degrees.", "free_energies": "A free energy adds to each method's energy the zero-point and thermal terms of a rigid rotor and harmonic oscillator, with Grimme's free-rotor entropy for soft modes, at 1 mol/L. Each state is the lowest arrangement that was found for it, with no symmetry number or entropy of conformers, so values are for one bond. Changes of conformer and of hydrogen bonds, the moves of protons away from an intermediate's centre or within the reactants' and products' complexes, and a metal's uptake of water are all taken to be fast.", "barriers_and_rates": "The barrier is the largest rise in free energy along the path, from the separate reactants, their complex, or any intermediate that is reached before that rise's top. B3LYP-D4, with estimated thermal terms, judges which minima off the path are so reached. But where such a minimum seemed deep enough to raise the barrier, and its way in lay within about 30 kJ/mol of that top, ωB97M-V at 25 °C settles it for all methods. Every method's barrier is along the path that is lowest by ωB97M-V, which needn't be its own lowest. Rates are Eyring's, with no tunnelling or recrossing. The continuum is that of pure water at 25 °C at every temperature, which is a rough stand-in for a hot or concentrated bath, and its own entropy is counted in the energy. Bringing molecules together costs a gas's entropy here, so a barrier from the separate reactants probably grows too fast with temperature, by roughly 15 kJ/mol in 100 K, and these rates give no reliable activation energy."}, "known_errors": "These calculations missed their check against measurements, in every method. On 31 measured rates of molecules in water, ωB97M-V's barriers are 13 kJ/mol (17%) off on average, which is over a hundredfold in rate. It orders 49 of 53 clearly different pairs of molecules' rates rightly, but its differences are about as far off as the measured ones are large. Against 19 etch rates of Si, Ge and their compounds, each taken as one site's barrier, it's 27 kJ/mol (30%) off, and orders only 16 of 21 clear pairs rightly, so it doesn't predict selectivities. Its 22 activation energies are 30 kJ/mol (51%) too low on average. No molecule tested an oxidation, fluoride's attack on Si, or any bond of Si or Ge but Si–O, and nothing tested HfO₂, ZrO₂, a low-k film or any III–V compound but AlN. For bonds of Ge, ωB97M-V rightly makes SiGe slower than Si in TMAH, but with a barrier 40 kJ/mol (46%) too high. That of Ge in H₂O₂ is 57 (83%) too high, which wrongly makes it slower than Si there, though it really etches far faster. In our own tests, three new searches in place of the one, with an earlier and less thorough way of following them up, moved 102 barriers by 4 kJ/mol (6%) on average, 13 of them by over 10, and by at most 26. Converging and vibrating the structures again in a triple-zeta basis on every atom moved 21 smaller cases' barriers by 1.2 kJ/mol (1.4%) on average, and by at most 4. The forces leave out the grid's response. Adding it, on a finer grid, moved 34 structures' free energies by 0.3 kJ/mol on average (0.4% of a typical barrier), and by at most 3.", "separate_reactants": {"about": "The zero of every level is the cluster alone at 1 mol/L, and the etchant together with its waters at 1 mol/L, each in the continuum.", "cluster": {"centre": "Ge2", "centre's_charge": 0.02, "centre's_neighbours": [{"atoms": "Ge2–H8", "group": "H, which leaves", "length_ang": 1.548, "bond_order": 0.96, "charge": -0.07}, {"atoms": "Ge2–Ge1", "group": "GeH₃", "length_ang": 2.437, "bond_order": 0.99, "charge": 0.28, "angle_from_the_leaving_atom": 109}, {"atoms": "Ge2–Ge3", "group": "GeH₃", "length_ang": 2.438, "bond_order": 0.99, "charge": 0.28, "angle_from_the_leaving_atom": 109}, {"atoms": "Ge2–Ge4", "group": "GeH₃", "length_ang": 2.438, "bond_order": 0.99, "charge": 0.28, "angle_from_the_leaving_atom": 109}], "highest_filled_eV": -9.278, "lowest_empty_eV": 1.232}, "etchant_with_its_waters": {"molecules": "HF + 3 H₂O", "highest_filled_eV": -11.694}}, "mechanism": "direct: no adduct of the new group was found to lie on the path", "lowest_path_found": [{"point": "the reactants' complex", "molecules": "Ge₄H₁₀ + HF + 3 H₂O", "free_energy_at_25_C_kJ_per_mol": {"ωB97M-V": 24.9, "PBE0-D3(BJ)": 23.2, "r²SCAN-D4": 24.7, "LC-ωPBE-D3(BJ)": 23.2, "ωB97M-V in C-PCM": 44.3}, "energy_without_thermal_terms_by_ωB97M-V_kJ_per_mol": -24.6, "centre": "Ge2", "centre's_charge": 0.02, "centre's_neighbours": [{"atoms": "Ge2–H5", "group": "H, which leaves", "length_ang": 1.549, "bond_order": 0.96, "charge": -0.06}, {"atoms": "Ge2–Ge1", "group": "GeH₃", "length_ang": 2.437, "bond_order": 0.99, "charge": 0.28, "angle_from_the_leaving_atom": 108}, {"atoms": "Ge2–Ge3", "group": "GeH₃", "length_ang": 2.44, "bond_order": 0.99, "charge": 0.28, "angle_from_the_leaving_atom": 108}, {"atoms": "Ge2–Ge4", "group": "GeH₃", "length_ang": 2.44, "bond_order": 0.99, "charge": 0.28, "angle_from_the_leaving_atom": 108}], "imaginary_modes_counted_as_real_per_cm": ["4i"]}, {"point": "saddle 1", "what": "Between the two ends of its descents, Ge2–F6 forms, Ge2–H5 breaks and H23 moves from O8 to H5.", "unstable_mode_per_cm": "1073i", "that_mode_mostly_changes": ["H5–H23", "O8–H23"], "free_energy_at_25_C_kJ_per_mol": {"ωB97M-V": 148.5, "PBE0-D3(BJ)": 144.3, "r²SCAN-D4": 134.0, "LC-ωPBE-D3(BJ)": 150.2, "ωB97M-V in C-PCM": 172.9}, "energy_without_thermal_terms_by_ωB97M-V_kJ_per_mol": 108.1, "centre": "Ge2", "centre's_charge": 0.28, "centre's_neighbours": [{"atoms": "Ge2–H5", "group": "H, which leaves", "length_ang": 1.786, "bond_order": 0.47, "charge": -0.22}, {"atoms": "Ge2–Ge1", "group": "GeH₃", "length_ang": 2.437, "bond_order": 0.97, "charge": 0.29, "angle_from_the_leaving_atom": 94}, {"atoms": "Ge2–Ge3", "group": "GeH₃", "length_ang": 2.44, "bond_order": 0.96, "charge": 0.29, "angle_from_the_leaving_atom": 89}, {"atoms": "Ge2–Ge4", "group": "GeH₃", "length_ang": 2.435, "bond_order": 0.97, "charge": 0.29, "angle_from_the_leaving_atom": 94}, {"atoms": "Ge2–F6", "group": "F", "length_ang": 2.127, "bond_order": 0.26, "charge": -0.69, "hydrogen_bonds_accepted": 1, "angle_from_the_leaving_atom": 179}], "other_changing_bonds": [{"atoms": "H5–H23", "length_ang": 1.044, "bond_order": 0.34}, {"atoms": "O8–H23", "length_ang": 1.191, "bond_order": 0.45}]}, {"point": "the products' complex", "molecules": "Ge₄H₉F + H₂ + 3 H₂O", "free_energy_at_25_C_kJ_per_mol": {"ωB97M-V": 19.8, "PBE0-D3(BJ)": 32.1, "r²SCAN-D4": 23.8, "LC-ωPBE-D3(BJ)": 28.1, "ωB97M-V in C-PCM": 41.2}, "energy_without_thermal_terms_by_ωB97M-V_kJ_per_mol": -8.7, "centre": "Ge2", "centre's_charge": 0.47, "centre's_neighbours": [{"atoms": "Ge2–H5", "group": "H₂, which leaves", "length_ang": 4.527, "bond_order": 0, "charge": -0.01}, {"atoms": "Ge2–Ge1", "group": "GeH₃", "length_ang": 2.447, "bond_order": 0.96, "charge": 0.28}, {"atoms": "Ge2–Ge3", "group": "GeH₃", "length_ang": 2.446, "bond_order": 0.96, "charge": 0.3}, {"atoms": "Ge2–Ge4", "group": "GeH₃", "length_ang": 2.447, "bond_order": 0.96, "charge": 0.29}, {"atoms": "Ge2–F6", "group": "F", "length_ang": 1.867, "bond_order": 0.53, "charge": -0.57, "hydrogen_bonds_accepted": 2}]}], "barrier": {"at_25_C_kJ_per_mol": {"ωB97M-V": 148.5, "PBE0-D3(BJ)": 144.3, "r²SCAN-D4": 134.0, "LC-ωPBE-D3(BJ)": 150.2, "ωB97M-V in C-PCM": 172.9}, "range_over_the_methods_kJ_per_mol": 38.9, "that_range_as_percent_of_ωB97M-V's_barrier": 26, "by_ωB97M-V_it_runs": "from the separate reactants to saddle 1", "its_parts_by_ωB97M-V_kJ_per_mol": {"energy_in_a_vacuum": 188.0, "the_continuum": -79.9, "zero_point_energy": -7.7, "thermal_enthalpy": 3.9, "minus_T_times_entropy": 44.2}, "the_same_rise_by_the_structures'_B3LYP-D4_kJ_per_mol": 146.6}, "rates": [{"celsius": 25, "barrier_by_ωB97M-V_kJ_per_mol": 148.5, "log10_of_the_rate_per_second_with_1_mol_per_L_of_etchant": {"ωB97M-V": -13.2, "PBE0-D3(BJ)": -12.5, "r²SCAN-D4": -10.7, "LC-ωPBE-D3(BJ)": -13.5, "ωB97M-V in C-PCM": -17.5}, "log10_of_the_dilute_rate_constant_from_the_separate_reactants_by_ωB97M-V_L_per_mol_s": -13.2}, {"celsius": 80, "barrier_by_ωB97M-V_kJ_per_mol": 157.4, "log10_of_the_rate_per_second_with_1_mol_per_L_of_etchant": {"ωB97M-V": -10.4, "PBE0-D3(BJ)": -9.8, "r²SCAN-D4": -8.3, "LC-ωPBE-D3(BJ)": -10.7, "ωB97M-V in C-PCM": -14.0}}], "net_reaction": {"about": "That bond's reaction with the neutral reagent, between separate molecules in the continuum with no explicit water, each at 1 mol/L but for water, which is pure. Against eight measured equilibria, ωB97M-V's net reactions are 28 kJ/mol (109%) too favourable for the four in which HF replaces a borate's OH, and 6 (47%) off on average for the rest. Against the NBS tables (Wagman et al., J. Phys. Chem. Ref. Data 11, Suppl. 2, 1982), ωB97M-V in SMD hydrates a lone HF 14 kJ/mol (43%) too weakly, and a water 4 kJ/mol (16%) too strongly, which by itself makes the side with HF too high.", "smiles": "F + [GeH3][GeH]([GeH3])[GeH3] >> [F][Ge]([GeH3])([GeH3])[GeH3] + [H][H]", "free_energy_at_25_C_kJ_per_mol": {"ωB97M-V": -24.2, "PBE0-D3(BJ)": -15.7, "r²SCAN-D4": -29.7, "LC-ωPBE-D3(BJ)": -18.0, "CCSD(T)": -15.6, "ωB97M-V in C-PCM": -21.1}, "energy_without_thermal_terms_by_ωB97M-V_kJ_per_mol": -18.2}, "starts_in_the_search": 9964, "series": ["Ge–H, with H or GeH₃ on the centre, in which what changes is the number of GeH₃ groups on the centre", "Ge–H, with OH or GeH₃ on the centre, in which what changes is the number of GeH₃ groups on the centre", "Ge–H, with F or GeH₃ on the centre, in which what changes is the number of GeH₃ groups on the centre", "Ge–H, with SiH₃ or GeH₃ on the centre, in which what changes is the number of GeH₃ groups on the centre", "M–H with three M′H₃ groups, in which what changes is the elements M and M′", "Ge(GeH₃)₃–H with each etchant"], "structures_ang": {"the separate cluster": ["Ge -1.952 -0.707 1.010", "Ge -0.328 0.468 -0.377", "Ge 1.312 1.591 1.034", "Ge 0.790 -1.099 -1.873", "H -2.678 0.264 1.966", "H -1.239 -1.776 1.866", "H -3.017 -1.417 0.147", "H -1.069 1.530 -1.226", "H 0.633 2.601 1.985", "H 2.067 0.556 1.895", "H 2.350 2.356 0.183", "H 1.827 -0.380 -2.762", "H 1.528 -2.177 -1.052", "H -0.224 -1.810 -2.795"], "the reactants' complex": ["Ge 0.121 -3.283 -0.136", "Ge -1.280 -1.520 -1.067", "Ge 0.099 0.199 -2.115", "Ge -2.752 -0.606 0.651", "H -2.176 -2.140 -2.168", "F 1.420 3.568 0.031", "O 3.125 1.475 0.746", "O 0.865 0.303 1.836", "O -0.501 2.396 0.900", "H 1.025 -2.702 0.974", "H 1.036 -3.904 -1.213", "H -0.728 -4.412 0.487", "H 0.435 -0.199 -3.570", "H -0.637 1.555 -2.148", "H 1.426 0.388 -1.355", "H -3.245 0.804 0.260", "H -3.989 -1.512 0.837", "H -2.031 -0.502 2.009", "H 2.643 2.266 0.427", "H 1.730 0.603 1.463", "H 3.367 0.997 -0.063", "H -0.106 1.543 1.245", "H 0.684 -0.548 1.408", "H 0.578 3.092 0.372", "H -1.111 2.139 0.189"], "saddle 1": ["Ge -1.004 -1.585 0.632", "Ge -0.041 0.623 0.261", "Ge -0.003 2.244 2.084", "Ge 0.628 1.322 -1.973", "H 1.603 0.111 0.733", "F -2.000 1.248 -0.287", "O -3.691 1.208 1.706", "O 2.708 -1.496 -0.356", "O 1.257 -2.342 -2.341", "H -1.498 -2.176 -0.708", "H 0.019 -2.568 1.239", "H -2.214 -1.493 1.584", "H 1.416 2.829 2.254", "H -0.404 1.571 3.414", "H -0.980 3.406 1.812", "H -0.076 0.444 -3.031", "H 0.212 2.788 -2.217", "H 2.152 1.203 -2.189", "H -3.052 1.222 0.945", "H -3.541 0.346 2.123", "H 2.124 -1.827 -1.125", "H 2.795 -2.239 0.269", "H 2.101 -0.644 0.214", "H 0.357 -2.563 -2.048", "H 1.132 -1.634 -2.995"], "the products' complex": ["Ge 1.666 -1.045 0.699", "Ge -0.524 -1.290 -0.368", "Ge -1.730 -3.346 0.177", "Ge -0.609 -0.580 -2.708", "H 2.229 2.127 -1.484", "F -1.568 0.012 0.471", "O -0.792 0.895 3.063", "O 1.011 2.717 1.880", "O -0.625 2.516 -0.339", "H 2.593 -2.123 0.105", "H 2.253 0.346 0.402", "H 1.553 -1.249 2.220", "H -3.156 -3.289 -0.401", "H -0.971 -4.534 -0.443", "H -1.798 -3.520 1.706", "H 0.119 0.767 -2.878", "H 0.087 -1.650 -3.570", "H -2.075 -0.433 -3.156", "H 2.465 2.754 -1.844", "H -0.123 1.541 2.743", "H -1.134 0.503 2.239", "H 0.500 2.694 1.035", "H 1.815 2.209 1.690", "H -0.129 2.305 -1.145", "H -1.056 1.674 -0.094"]}, "run_times": ["search by a learned potential (OrbMol-v2) plus a model of solvation (25 atoms): 777 s on 32 vCPUs (AMD EPYC).", "convergence of saddles, with the descents to their ends, by B3LYP-D4 in C-PCM water, in PySCF (25 atoms): 789 s on 8 vCPUs (AMD EPYC).", "relaxation of the lowest candidates by B3LYP-D4 in C-PCM water, in PySCF, 4 runs (14 to 25 atoms): 34 to 648 s each on 8 vCPUs (AMD EPYC, Intel Xeon).", "vibrations by B3LYP-D4 in C-PCM water, in PySCF, 5 runs (14 to 25 atoms): 192 to 1,042 s each on 16 vCPUs (AMD EPYC, Intel Xeon).", "search by a learned potential (OrbMol-v2) plus a model of solvation, 3 runs (11 to 14 atoms): 23 to 238 s each on 16 vCPUs (AMD EPYC).", "relaxation of the lowest candidates by B3LYP-D4 in C-PCM water, in PySCF, 3 runs (2 to 11 atoms): 12 to 117 s each on 4 vCPUs (AMD EPYC).", "vibrations by B3LYP-D4 in C-PCM water, in PySCF, 3 runs (2 to 11 atoms): 4 to 113 s each on 4 vCPUs (AMD EPYC).", "search by a learned potential (OrbMol-v2) plus a model of solvation, 2 runs (2 atoms): 11 to 13 s each on 4 vCPUs (AMD EPYC).", "def2-TZVPD single points in PySCF, in four functionals in SMD water, and in ωB97M-V also in C-PCM and a vacuum, 8 runs (2 to 25 atoms): 5 to 973 s each on 4 vCPUs (AMD EPYC)."]}